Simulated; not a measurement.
{"formula": "Sr2ZnSn2", "space_group": "C2/m", "property": "plasma frequency and Fermi velocity", "method": {"name": "r²SCAN", "program": "The DFT code and BoltzTraP2 26.3.1", "known_error": "In our tests on 28 metals, its plasma frequencies missed the measured ones by 13% in the median and were mostly too high, most of all in the magnets Fe and FeSn, at 1.7 and 2.6 times the measured."}, "notes": ["BoltzTraP2 interpolated the bands from 1543 irreducible k-points. The sums over the Fermi surface are at 300 K, without spin–orbit coupling. The plasma frequency is Drude's, unscreened. All electrons are taken to have one mean free path λ, which isn't calculated. Correlations that make electrons heavier are left out."], "values": {"plasma_frequency_eV": 1.33, "rms_fermi_velocity_1e5_m_per_s": 4.65, "resistivity_times_mean_free_path_1e-16_ohm_m2": 139, "lowest_plasma_frequency_eV": 1.02, "highest_plasma_frequency_eV": 1.72, "resistivity_times_mean_free_path_along_best_axis_1e-16_ohm_m2": 87.0, "resistivity_times_mean_free_path_along_worst_axis_1e-16_ohm_m2": 232}, "structure": {"cell": {"a": 11.647, "b": 4.973, "c": 11.702, "beta": 118.71}, "sites": [["Sr", "4i", 0.0128, 0, 0.3334], ["Sr", "4i", 0.1837, 0, 0.1056], ["Zn", "4i", 0.2816, 0, 0.6473], ["Sn", "4i", 0.354, 0, 0.4428], ["Sn", "4i", 0.4854, 0, 0.1205]], "relaxed_in": "r²SCAN", "starting_structure": "a calculated one from the Alexandria database"}, "ground_state": {"method": "r²SCAN", "program": "dft", "energy_above_hull_meV_per_atom": 41, "magnetic_order": "none"}, "notes_on_the_results": {"notes": ["The plasma frequency is 1.72 eV along b, 1.15 at 9° from a and 1.02 at 9° from the normal to the ab plane, with a root mean square of 1.33. On their own k-mesh, these sums have 0.093 states per eV and atom at the Fermi level.", "The resistivity times λ is 87.0 × 10⁻¹⁶ Ω m² along b, 174 at 6° from a and 232 at 6° from the normal to the ab plane, with a harmonic mean of 139."]}, "run_times": {"this_property": ["r²SCAN single point with band energies, 7 runs (10 atoms, 192 k-points): from 12 s (bands at 82 k-points) to 57 s (bands at 1,543 k-points) on 16 vCPUs (AMD EPYC), summing to 3.0 min.", "BoltzTraP2, band interpolation and Boltzmann transport, 4 runs (10 atoms, 5 bands): from 3 s (82 irreducible k-points) to 11 s (1,543 irreducible k-points) on 4 vCPUs (AMD EPYC), summing to 22 s.", "Together these used 49 vCPU-minutes."]}}